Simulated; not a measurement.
{"formula": "SrLaScO4", "space_group": "Cmc2_1", "property": "orbital make-up of the electronic states", "method": {"name": "r²SCAN, with Löwdin's projections of the states", "program": "our DFT code", "known_error": "In our tests on 61 crystals, our DFT code and VASP agreed within 0.05 eV on a centre and 1 point on a share nine times in ten, but another choice of orbitals often changes a share by 10 to 60% of itself, and typically moves a centre by 0.1 eV, or by 0.3 for an early metal's d and 0.7 for a metal's p."}, "notes": ["Our DFT code projects the states on free atoms' orbitals, made orthogonal by Löwdin's method, and our own script averages over energy, so counts and shares are approximate.", "A shell's centre is the mean energy of the middle 80% of its filled states, over all its element's atoms, and its marks are the means around their 10% and 90% points. Its count includes its share of the bonds, so a formally empty shell has one too.", "What a shell has below the lowest energy that is counted, as in the 2s bands of N, O and F, is left out, so its count can be short.", "Energies are from the valence-band top, and states are counted down to −12 eV. A shell may have gaps between its marks, so its centre is a mean and needn't be a level. Weight in a distant band can pull a mark far out, and the centre too.", "The shares of the highest filled and the lowest empty state are means over any states that are degenerate with them. Those within 0.3 eV can differ, since a flatter band nearby can outweigh that state.", "The rest of the states lies in shells that aren't named, such as most elements' outer s, or in no orbital, as between the atoms. Most metals' empty p shells aren't projected on, so their neighbours' counts and shares take in part of that weight.", "The empty d shell of Sr is projected on for the shares, and not for the counts.", "The d shells of Sr, La and Sc are wide enough to take in part of the neighbours' states, so their weight in the filled states can be too high.", "The f shell of La is empty in the free atom, so its count is mixed in from other states, and its weight in the filled states depends much on the projection.", "r²SCAN puts the empty f levels of La too low, so their share of the lowest empty states can be too high.", "The remaining notes are on the crystal's structure and ground state.", "The gap in r²SCAN is typically 20 to 30% too narrow, by our tests."], "structure": {"cell": {"a": 5.686, "b": 12.434, "c": 5.841}, "sites": [["Sr", "4a", 0, 0.1052, 0], ["La", "4a", 0, 0.3916, 0.0285], ["Sc", "4a", 0, 0.2463, 0.5162], ["O", "4a", 0, 0.0832, 0.5735], ["O", "4a", 0, 0.4274, 0.4333], ["O", "8b", 0.2462, 0.2704, 0.7685]], "relaxed_in": "r²SCAN", "starting_structure": "a calculated one from the Materials Project"}, "values": {"filled_shells": {"La 5d": {"electrons_per_atom": 1.2, "centre_eV": -2.02, "lower_mark_eV": -2.9, "upper_mark_eV": -1.0}, "La 4f": {"electrons_per_atom": 0.2, "centre_eV": -1.29, "lower_mark_eV": -2.4, "upper_mark_eV": -0.4}, "Sc 3d": {"electrons_per_atom": 1.2, "centre_eV": -2.19, "lower_mark_eV": -3.0, "upper_mark_eV": -1.1}, "O 2p": {"electrons_per_atom": 5.0, "centre_eV": -1.49, "lower_mark_eV": -2.8, "upper_mark_eV": -0.4}}, "shares_within_0.3_eV_of_the_valence_band_top_percent": {"O 2p": 93, "Sr 4d": 3, "Sc 3d": 1, "La 4f": 1, "La 5d": 1, "the rest": 3}, "shares_within_0.3_eV_of_the_conduction_band_bottom_percent": {"Sc 3d": 46, "La 4f": 25, "La 5d": 20, "Sr 4d": 5, "O 2p": 3, "the rest": 2}, "shares_of_the_highest_filled_state_percent": {"O 2p": 97, "Sr 4d": 1, "the rest": 2}, "shares_of_the_lowest_empty_state_percent": {"Sc 3d": 53, "La 5d": 22, "La 4f": 16, "Sr 4d": 6, "O 2p": 2, "the rest": 2}}, "ground_state": {"method": "r²SCAN", "program": "our DFT code", "energy_above_hull_meV_per_atom": 33, "magnetic_order": "none"}, "run_times": {"this_property": ["Our DFT code, r²SCAN single point with density of states, 2 runs (14 atoms, 5×5×5 k-mesh, 1,210-point k-mesh for the density of states): 47 to 51 s each on 16 vCPUs (AMD EPYC).", "Of these, the runs added for the analysis of the shells (methods run: r²SCAN) used 14 vCPU-minutes.", "Of these, the runs added for the analysis of the band edges (methods run: r²SCAN) used 13 vCPU-minutes.", "A calculation may also rest on runs that weren't added for it."]}}